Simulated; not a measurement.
{"formula": "Cs9GaO4", "space_group": "I4/mcm", "property": "magnetic ground state among collinear orders", "method": {"name": "r²SCAN+rVV10", "program": "dft", "known_error": "On insulators without a U in our tests, it told rightly whether a magnet has a net moment or is an antiferromagnet in 124 of 135, missed measured ordered moments by 0.4 μB on average, and gave an order to 9 of 22 that really have none. Its competing phases and elements may have used any of our builds. Put on one zero, their energies agreed within 0.13 meV per atom in nine of ten, but about one magnetic run in fifty ended in another state."}, "notes": ["The moments are spins alone, and a site's is that within a sphere whose radius is about 0.4 of its atom's shortest bond.", "A label such as Cs4 counts that element's sites, in the structure's order."], "caution": "Some of these results are doubtful; see the notes after them.", "structure": {"cell": {"a": 15.518, "c": 12.375}, "sites": [["Cs", "4c", 0, 0, 0], ["Cs", "8h", 0.0807, 0.5807, 0], ["Cs", "8h", 0.3369, 0.8369, 0], ["Cs", "16j", 0.2755, 0, 0.25], ["Ga", "4b", 0, 0.5, 0.25], ["O", "16l", 0.0691, 0.5691, 0.34]], "relaxed_in": "r²SCAN+rVV10", "starting_structure": "a calculated one from the Open Quantum Materials Database"}, "values": {"magnetic_order": "antiferromagnetic", "kind_of_order_is_decided_in_this_method": true, "net_moment_μB_per_formula_unit": 0.0, "site_moments_μB": {"Cs4": [0.01, -0.01]}, "list_of_orders": [{"order": "the ground state's order (spins opposed in all of the Cs4–Cs4 pairs at 4.93 Å)", "energy_meV_per_magnetic_atom": -32}, {"order": "parallel spins", "energy_meV_per_magnetic_atom": 0}]}, "ground_state": {"method": "r²SCAN+rVV10", "program": "dft", "energy_above_hull_meV_per_atom": 0}, "notes_on_the_results": {"notes": ["By their coarse meshes of k-points, the list's energies can be several meV off.", "Spins are opposed in all of the Cs4–Cs4 pairs at 4.93 Å and in all at 6.04 Å. Each spin is spread over several atoms or lies between them. The spin density's absolute value adds up to 1.85 μB per formula unit, and the moments within atomic spheres, without their signs, to 0.02. The state that counts as parallel spins has a net moment of 0.89 μB per formula unit, though part of that state's own spin density is opposed, so that its absolute value adds up to 1.36. DFT often gives a metal weak moments that the real one lacks, so this one's may not be real.", "This is the lowest state found from ten collinear starts. The list's distances and energies, per magnetic atom, are from rougher runs with fewer k-points, on the structure relaxed from parallel spins. With the two compared states relaxed and with the full k-points, this state lies 34 meV per magnetic atom below parallel spins. Most of the moment lies outside the spheres of the atoms that count as magnetic, so these energies aren't couplings between those atoms' spins. The list leaves out the starts that lost their opposed spins, or that were compared only on other k-points. The atoms that count as magnetic here are 4/9 of the Cs."]}}